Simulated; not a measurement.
{"series": "Adatoms on Al(111) with Si in a quarter of its top layer", "what_changes": "the adatom", "about": "These values are gathered from the members' own records, and the series may have further members that aren't given here. A pair of members is compared in the methods that have both. The methods disagree on it if two put it in opposite orders, each by more than any stated margin, and it's otherwise too close to tell if one is within that margin. Signs are counted likewise. A percentage is null where the mean size is within the margin. Agreement between methods doesn't show that they're right.", "quantities": [{"quantity": "barrier for hopping, in the easiest direction, in eV", "methods_and_checks": ["Plane-wave PAW in the DFT code. Sites and paths were searched on a learned potential that was corrected to each member's first method, and were converged in every semilocal one, while any hybrid's values are single points. A barrier for hopping is the highest saddle on the lowest route that was found from the adatom's lowest site to a copy of it, less that site's energy. On flat faces, mostly of metals, r²SCAN+rVV10's barriers have a median error of 26% against 87 measurements, which misses our mark of 20%. No strained, capped, alloyed or partly covered metal was among them."], "members": [{"member": "Al", "r²SCAN+rVV10": 0.302, "PBEsol": 0.306, "RPBE": 0.263}, {"member": "Co", "note": "Its own record lists a doubt, and the adatom is only metastable on the surface. A rearranged structure has an adsorption energy of -5.16 eV in r²SCAN+rVV10.", "r²SCAN+rVV10": 1.045, "PBEsol": 1.384, "RPBE": 1.22}, {"member": "Cu", "note": "Its own record lists a doubt, and the adatom is only metastable on the surface. A rearranged structure has an adsorption energy of -4.07 eV in r²SCAN+rVV10.", "r²SCAN+rVV10": 0.421, "PBEsol": 0.458, "RPBE": 0.347}, {"member": "Mo", "note": "Its own record lists a doubt, and the adatom is only metastable on the surface.", "r²SCAN+rVV10": 1.135, "PBEsol": 1.271, "RPBE": 1.485}], "agreement": {"margin": 0.02, "all methods": {"on_each_member's_sign": {"agree": 4, "disagree": 0}, "on_each_pair's_order": {"agree": 5, "disagree": 1}}, "PBEsol against r²SCAN+rVV10": {"on_each_member's_sign": {"agree": 4, "disagree": 0}, "on_each_pair's_order": {"agree": 5, "disagree": 1}, "mean_difference": 0.129, "mean_absolute_difference_as_percent_of_the_mean_size": 17.8, "mean_absolute_difference_in_changes_between_members_as_percent_of_their_mean_size": 35.4}, "RPBE against r²SCAN+rVV10": {"on_each_member's_sign": {"agree": 4, "disagree": 0}, "on_each_pair's_order": {"agree": 6, "disagree": 0}, "mean_difference": 0.103, "mean_absolute_difference_as_percent_of_the_mean_size": 22.0, "mean_absolute_difference_in_changes_between_members_as_percent_of_their_mean_size": 47.6}}}, {"quantity": "barrier for exchange with a surface atom, in eV", "methods_and_checks": ["Plane-wave PAW in the DFT code. Sites and paths were searched on a learned potential that was corrected to each member's first method, and were converged in every semilocal one, while any hybrid's values are single points. In an exchange the adatom takes a surface atom's place, and that atom becomes the adatom. On flat faces, mostly of metals, r²SCAN+rVV10's barriers have a median error of 26% against 87 measurements, which misses our mark of 20%. No strained, capped, alloyed or partly covered metal was among them."], "members": [{"member": "Al", "r²SCAN+rVV10": 0.577, "PBEsol": 0.532, "RPBE": 0.375}, {"member": "Co", "note": "Its own record lists a doubt, and the adatom is only metastable on the surface. A rearranged structure has an adsorption energy of -5.16 eV in r²SCAN+rVV10.", "r²SCAN+rVV10": 0.038, "PBEsol": 0.024, "RPBE": 0.02}, {"member": "Cu", "note": "Its own record lists a doubt, and the adatom is only metastable on the surface. A rearranged structure has an adsorption energy of -4.07 eV in r²SCAN+rVV10.", "r²SCAN+rVV10": 0.153, "PBEsol": 0.116, "RPBE": 0.089}, {"member": "Mo", "note": "Its own record lists a doubt, and the adatom is only metastable on the surface.", "r²SCAN+rVV10": 0.17, "PBEsol": 0.171, "RPBE": 0.099}], "agreement": {"margin": 0.02, "all methods": {"on_each_member's_sign": {"agree": 3, "disagree": 0, "too_close_to_tell": 1}, "on_each_pair's_order": {"agree": 5, "disagree": 0, "too_close_to_tell": 1}}, "PBEsol against r²SCAN+rVV10": {"on_each_member's_sign": {"agree": 4, "disagree": 0}, "on_each_pair's_order": {"agree": 5, "disagree": 0, "too_close_to_tell": 1}, "mean_difference": -0.0237, "mean_absolute_difference_as_percent_of_the_mean_size": 10.3, "mean_absolute_difference_in_changes_between_members_as_percent_of_their_mean_size": 9.9}, "RPBE against r²SCAN+rVV10": {"on_each_member's_sign": {"agree": 3, "disagree": 0, "too_close_to_tell": 1}, "on_each_pair's_order": {"agree": 5, "disagree": 0, "too_close_to_tell": 1}, "mean_difference": -0.0887, "mean_absolute_difference_as_percent_of_the_mean_size": 37.8, "mean_absolute_difference_in_changes_between_members_as_percent_of_their_mean_size": 34.2}}}, {"quantity": "adsorption energy, in eV", "methods_and_checks": ["Plane-wave PAW in the DFT code. Sites and paths were searched on a learned potential that was corrected to each member's first method, and were converged in every semilocal one, while any hybrid's values are single points. An adsorption energy is from the clean slab and the free atom, and is negative where the atom binds. Against 26 measured adsorption energies of metal atoms, nearly all on metals, r²SCAN+rVV10's median error is 26% (0.53 eV; always guessing the measured median gives 15%), and it binds too strongly in 21. That misses our mark of 10%."], "members": [{"member": "Al", "r²SCAN+rVV10": -3.068, "PBEsol": -3.22, "RPBE": -2.683}, {"member": "Co", "note": "Its own record lists a doubt, and the adatom is only metastable on the surface. A rearranged structure has an adsorption energy of -5.16 eV in r²SCAN+rVV10.", "r²SCAN+rVV10": -4.112, "PBEsol": -5.569, "RPBE": -4.267}, {"member": "Cu", "note": "Its own record lists a doubt, and the adatom is only metastable on the surface. A rearranged structure has an adsorption energy of -4.07 eV in r²SCAN+rVV10.", "r²SCAN+rVV10": -3.417, "PBEsol": -3.537, "RPBE": -2.7}, {"member": "Mo", "note": "Its own record lists a doubt, and the adatom is only metastable on the surface.", "r²SCAN+rVV10": -3.663, "PBEsol": -5.028, "RPBE": -3.966}, {"member": "W", "note": "Its own record lists a doubt, and the adatom is only metastable on the surface.", "r²SCAN+rVV10": -4.984, "PBEsol": -6.159, "RPBE": -5.066}], "agreement": {"margin": 0.02, "all methods": {"on_each_member's_sign": {"agree": 5, "disagree": 0}, "on_each_pair's_order": {"agree": 9, "disagree": 0, "too_close_to_tell": 1}}, "PBEsol against r²SCAN+rVV10": {"on_each_member's_sign": {"agree": 5, "disagree": 0}, "on_each_pair's_order": {"agree": 10, "disagree": 0}, "mean_difference": -0.854, "mean_absolute_difference_as_percent_of_the_mean_size": 22.2, "mean_absolute_difference_in_changes_between_members_as_percent_of_their_mean_size": 85.9}, "RPBE against r²SCAN+rVV10": {"on_each_member's_sign": {"agree": 5, "disagree": 0}, "on_each_pair's_order": {"agree": 9, "disagree": 0, "too_close_to_tell": 1}, "mean_difference": 0.112, "mean_absolute_difference_as_percent_of_the_mean_size": 8.5, "mean_absolute_difference_in_changes_between_members_as_percent_of_their_mean_size": 57.0}}}]}